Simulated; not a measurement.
{"series": "Au through monolayer h-BN with no defect, under biaxial tension", "what_changes": "the strain", "about": "These values are gathered from the members' own records, and the series may have further members that aren't given here. A pair of members is compared in the methods that have both. The methods disagree on it if two put it in opposite orders, each by more than any stated margin, and it's otherwise too close to tell if one is within that margin. Signs are counted likewise. A percentage is null where the mean size is within the margin. Agreement between methods doesn't show that they're right.", "quantities": [{"quantity": "the barrier for one neutral atom to pass through, from where it lands on the upper face (0 where it falls into the opening; a low one can hide a deep trap, as it leaves out the energy to get away), in eV", "methods_and_checks": ["Plane-wave PAW DFT in our DFT code, on a neutral, free-standing sheet. r²SCAN+rVV10 (in TaS₂ and NbS₂, rev-vdW-DF2) relaxed the minima and paths, which the learned potential PET-MAD-S 1.6 proposed, and the other functionals are single points at its structures. The barriers are unchecked, as we found no measured one for a metal's passage through a known opening. Against related measurements, mostly on supported sheets or bulk crystals, r²SCAN+rVV10 missed two of our marks. Taking a top under the free atom's energy plus 0.3 eV as passable, it gave 4 of 5 reported outcomes (3 of them inferred with DFT's help), but not the only one that was blocked, Au at bilayer silica. For K on graphene it gave a binding 46% (0.46 eV) stronger, and a height just over 7% lower, than those on graphite, against marks of 25% and 7%. It met our marks on 6 bond lengths in graphene's holes (1.2% off on average; 4 are EXAFS fits of N-doped carbon powders) and on adatoms' sites and magnetism (5 of 6 right, but not Co's site). The search can miss a lower path or minimum. A second one, with other random starts and twice the effort, moved 5 of 58 random cases' barriers by over 0.1 eV: one down by 0.4 eV (53%), and four up by 8 to 14%. Another learned potential led DFT to a barrier over 0.1 eV lower in 2 of 27 (by 4 to 5%), and to such a deeper minimum in 1 of 28 (by 7% of its binding). Cells about twice as large moved 10 barriers by 0.05 eV on average (1.5% of their mean, but 45% of the smallest), and their binding energies by up to 7%, though the cases that depend most on the k-mesh weren't among them. In 4 cases VASP, on the same structures, differed by up to 0.02 eV in the barrier (at most 8%) and up to 0.13 eV in the binding energy (29% of that one)."], "members": [{"member": "0%", "r²SCAN+rVV10": 8.14, "HSE06+rVV10": 8.59, "rev-vdW-DF2": 7.88, "RPBE": 7.68}, {"member": "2%", "r²SCAN+rVV10": 8.0, "HSE06+rVV10": 8.27, "rev-vdW-DF2": 7.95, "RPBE": 8.06}, {"member": "4%", "r²SCAN+rVV10": 7.02, "HSE06+rVV10": 7.18, "rev-vdW-DF2": 7.12, "RPBE": 7.38}, {"member": "6%", "r²SCAN+rVV10": 5.61, "HSE06+rVV10": 5.65, "rev-vdW-DF2": 5.71, "RPBE": 6.0}], "agreement": {"margin": 0.1, "all methods": {"on_each_member's_sign": {"agree": 4, "disagree": 0}, "on_each_pair's_order": {"agree": 5, "disagree": 1}}, "HSE06+rVV10 against r²SCAN+rVV10": {"on_each_member's_sign": {"agree": 4, "disagree": 0}, "on_each_pair's_order": {"agree": 6, "disagree": 0}, "mean_difference": 0.23, "mean_absolute_difference_as_percent_of_the_mean_size": 3.2, "mean_absolute_difference_in_changes_between_members_as_percent_of_their_mean_size": 15.6}, "rev-vdW-DF2 against r²SCAN+rVV10": {"on_each_member's_sign": {"agree": 4, "disagree": 0}, "on_each_pair's_order": {"agree": 5, "disagree": 0, "too_close_to_tell": 1}, "mean_difference": -0.0275, "mean_absolute_difference_as_percent_of_the_mean_size": 1.8, "mean_absolute_difference_in_changes_between_members_as_percent_of_their_mean_size": 14.4}, "RPBE against r²SCAN+rVV10": {"on_each_member's_sign": {"agree": 4, "disagree": 0}, "on_each_pair's_order": {"agree": 5, "disagree": 1}, "mean_difference": 0.0875, "mean_absolute_difference_as_percent_of_the_mean_size": 4.4, "mean_absolute_difference_in_changes_between_members_as_percent_of_their_mean_size": 33.3}}}, {"quantity": "the atom's binding energy in the deepest minimum that was found at the opening with the sheet's atoms in their places, from the free atom (positive where it binds), in eV", "methods_and_checks": ["Plane-wave PAW DFT in our DFT code, on a neutral, free-standing sheet. r²SCAN+rVV10 (in TaS₂ and NbS₂, rev-vdW-DF2) relaxed the minima and paths, which the learned potential PET-MAD-S 1.6 proposed, and the other functionals are single points at its structures. The barriers are unchecked, as we found no measured one for a metal's passage through a known opening. Against related measurements, mostly on supported sheets or bulk crystals, r²SCAN+rVV10 missed two of our marks. Taking a top under the free atom's energy plus 0.3 eV as passable, it gave 4 of 5 reported outcomes (3 of them inferred with DFT's help), but not the only one that was blocked, Au at bilayer silica. For K on graphene it gave a binding 46% (0.46 eV) stronger, and a height just over 7% lower, than those on graphite, against marks of 25% and 7%. It met our marks on 6 bond lengths in graphene's holes (1.2% off on average; 4 are EXAFS fits of N-doped carbon powders) and on adatoms' sites and magnetism (5 of 6 right, but not Co's site). The search can miss a lower path or minimum. A second one, with other random starts and twice the effort, moved 5 of 58 random cases' barriers by over 0.1 eV: one down by 0.4 eV (53%), and four up by 8 to 14%. Another learned potential led DFT to a barrier over 0.1 eV lower in 2 of 27 (by 4 to 5%), and to such a deeper minimum in 1 of 28 (by 7% of its binding). Cells about twice as large moved 10 barriers by 0.05 eV on average (1.5% of their mean, but 45% of the smallest), and their binding energies by up to 7%, though the cases that depend most on the k-mesh weren't among them. In 4 cases VASP, on the same structures, differed by up to 0.02 eV in the barrier (at most 8%) and up to 0.13 eV in the binding energy (29% of that one)."], "members": [{"member": "0%", "r²SCAN+rVV10": 0.54, "HSE06+rVV10": 0.32, "rev-vdW-DF2": 0.37, "RPBE": -0.19}, {"member": "2%", "r²SCAN+rVV10": 0.58, "HSE06+rVV10": 0.35, "rev-vdW-DF2": 0.4, "RPBE": -0.17}, {"member": "4%", "r²SCAN+rVV10": 0.62, "HSE06+rVV10": 0.39, "rev-vdW-DF2": 0.44, "RPBE": -0.14}, {"member": "6%", "r²SCAN+rVV10": 0.67, "HSE06+rVV10": 0.43, "rev-vdW-DF2": 0.48, "RPBE": -0.1}], "agreement": {"margin": 0.1, "all methods": {"on_each_member's_sign": {"agree": 0, "disagree": 3, "too_close_to_tell": 1}, "on_each_pair's_order": {"agree": 0, "disagree": 0, "too_close_to_tell": 6}}, "HSE06+rVV10 against r²SCAN+rVV10": {"on_each_member's_sign": {"agree": 4, "disagree": 0}, "on_each_pair's_order": {"agree": 1, "disagree": 0, "too_close_to_tell": 5}, "mean_difference": -0.23, "mean_absolute_difference_as_percent_of_the_mean_size": 38.2, "mean_absolute_difference_in_changes_between_members_as_percent_of_their_mean_size": null}, "rev-vdW-DF2 against r²SCAN+rVV10": {"on_each_member's_sign": {"agree": 4, "disagree": 0}, "on_each_pair's_order": {"agree": 1, "disagree": 0, "too_close_to_tell": 5}, "mean_difference": -0.18, "mean_absolute_difference_as_percent_of_the_mean_size": 29.9, "mean_absolute_difference_in_changes_between_members_as_percent_of_their_mean_size": null}, "RPBE against r²SCAN+rVV10": {"on_each_member's_sign": {"agree": 0, "disagree": 3, "too_close_to_tell": 1}, "on_each_pair's_order": {"agree": 0, "disagree": 0, "too_close_to_tell": 6}, "mean_difference": -0.752, "mean_absolute_difference_as_percent_of_the_mean_size": 124.9, "mean_absolute_difference_in_changes_between_members_as_percent_of_their_mean_size": null}}}]}